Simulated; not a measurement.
{"formula": "Cu2TeSe", "space_group": "R3m", "property": "electric field gradients and quadrupole couplings", "method": {"name": "r²SCAN", "program": "dft", "known_error": "In our tests on 74 crystals, 83 quadrupole couplings of various elements lay typically 10% from the measured ones, and within 25% four times in five, though small ones can be far off."}, "notes": ["The gradients are for atoms at rest. Vzz is the tensor's principal value of largest size. A coupling is the size of eQVzz/h, for the isotope's tabulated quadrupole moment Q (Stone, IAEA, INDC(NDS)-0833, 2021). A site's number counts its element's sites in the structure's order.", "Spin–orbit coupling is left out, which can move the gradients at and beside Te. In our tests it moved some heavy elements' by next to nothing, and Bi's in Bi₂Se₃ by over half."], "caution": "Some of these results are doubtful; see the notes after them.", "values": {"sites": {"Cu1": {"Vzz_1e21_V_per_m2": -2.12, "asymmetry": 0.0, "Vzz_axis": "along c (towards a neighbouring Se)", "isotope": "63Cu", "quadrupole_coupling_size_MHz": 11.3, "highest_NQR_line_MHz": 5.65}, "Cu2": {"Vzz_1e21_V_per_m2": 1.9, "asymmetry": 0.0, "Vzz_axis": "along c (towards a neighbouring Te)", "isotope": "63Cu", "quadrupole_coupling_size_MHz": 10.1, "highest_NQR_line_MHz": 5.06}, "Te": {"Vzz_1e21_V_per_m2": -7.96, "asymmetry": 0.0}, "Se": {"Vzz_1e21_V_per_m2": 1.14, "asymmetry": 0.0}}}, "structure": {"cell": {"a": 3.966, "c": 19.711}, "sites": [["Cu", "3a", 0, 0, 0], ["Cu", "3a", 0, 0, 0.4838], ["Te", "3a", 0, 0, 0.6133], ["Se", "3a", 0, 0, 0.1182]], "relaxed_in": "r²SCAN", "starting_structure": "a calculated one from the Alexandria database"}, "ground_state": {"method": "r²SCAN", "program": "dft", "energy_above_hull_meV_per_atom": 30, "magnetic_order": "none"}, "notes_on_the_results": {"notes": ["By Löwdin's projections, Cu1's d orbitals hold 9.68 electrons, and dxy + dx²−y² − (dxz + dyz)/2 − dz² is +0.02, with z along the axis of Vzz; Cu2's d orbitals hold 9.66 electrons, and dxy + dx²−y² − (dxz + dyz)/2 − dz² is −0.01, with z along the axis of Vzz. These counts move charge from anions to cations, so they compare only between sites with like neighbours, and to about 0.03 electron. A positive imbalance makes Vzz more positive, but uneven p orbitals, which aren't counted, often outweigh it.", "At Te and Se, a coarser mesh of k-points may change the gradient by up to a quarter, or by 0.04 × 10²¹ V/m² where it is small.", "The remaining notes are on the crystal's structure and ground state.", "Another structure of this formula, one from Alexandria in space group I-42d, lies 5 meV per atom below the crystal."]}, "run_times": {"this_property": ["r²SCAN single point with electric field gradients, 2 runs (4 atoms): 16 s (5,324 k-points) and 28 s (10,976 k-points) on 16 vCPUs (AMD EPYC).", "r²SCAN single point (4 atoms, 2,704 k-points): 57 s on 4 vCPUs (AMD EPYC).", "Together these used 16 vCPU-minutes."]}}